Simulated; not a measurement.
{"formula": "C13H13NOS", "space_group": "Pc", "property": "refractive index and optical absorption", "method": {"name": "r²SCAN+rVV10 by independent particles, moved to HSE06's gap, without excitons, local fields, phonons or spin–orbit coupling", "program": "dft", "known_error": "In our tests on three crystals of molecules or rare-gas atoms the refractive index was 6 to 9% too high, partly because their relaxed cells are denser than the measured ones."}, "notes": ["Local fields, which are strong in a molecule or a molecular ion, would lower the index most along its bonds, and can halve the birefringence, though they hardly changed a carbonate's.", "The onsets rest on HSE06's gap, which is too narrow in such crystals, and leave out excitons, which lower a real edge and so take back much of that error, or reverse it. In our two tests, that gap lay 0.3 and 0.4 eV above the measured edge of absorption.", "The remaining notes are on the crystal's structure and ground state.", "In a crystal of molecules, the gap in r²SCAN+rVV10 was typically 35 to 45% narrower than by G₀W₀ in our tests."], "structure": {"cell": {"a": 13.699, "b": 5.107, "c": 8.086, "beta": 106.77}, "sites": [["C", "2a", 0, 0.0333, 0], ["C", "2a", 0.0103, 0.4164, 0.8349], ["C", "2a", 0.0579, 0.199, 0.9288], ["C", "2a", 0.1691, 0.1502, 0.9573], ["C", "2a", 0.3669, 0.2925, 0.1467], ["C", "2a", 0.4144, 0.4672, 0.0619], ["C", "2a", 0.423, 0.0833, 0.238], ["C", "2a", 0.516, 0.4359, 0.0685], ["C", "2a", 0.5247, 0.0518, 0.2455], ["C", "2a", 0.5723, 0.2286, 0.1619], ["C", "2a", 0.8511, 0.2987, 0.8846], ["C", "2a", 0.8972, 0.0805, 0.9784], ["C", "2a", 0.9077, 0.4655, 0.8116], ["H", "2a", 0.0354, 0.1373, 0.5723], ["H", "2a", 0.054, 0.4502, 0.2791], ["H", "2a", 0.1887, 0.0557, 0.4848], ["H", "2a", 0.1941, 0.213, 0.847], ["H", "2a", 0.3714, 0.3689, 0.4923], ["H", "2a", 0.3871, 0.0551, 0.8041], ["H", "2a", 0.552, 0.4249, 0.5028], ["H", "2a", 0.5676, 0.1124, 0.815], ["H", "2a", 0.6964, 0.2529, 0.0702], ["H", "2a", 0.7062, 0.0312, 0.2268], ["H", "2a", 0.7288, 0.5134, 0.8044], ["H", "2a", 0.8533, 0.0514, 0.5347], ["H", "2a", 0.8725, 0.3642, 0.2392], ["O", "2a", 0.7498, 0.3431, 0.866], ["N", "2a", 0.6773, 0.2082, 0.1798], ["S", "2a", 0.239, 0.3467, 0.145]], "relaxed_in": "r²SCAN+rVV10", "starting_structure": "a measured one from the Crystallography Open Database"}, "values": {"refractive_index_at_long_wavelengths": 1.83, "electronic_permittivity": 3.33, "refractive_index_at_589_nm": 1.88, "refractive_index_at_589_nm_by_polarisation": {"nearly perpendicular to the ab plane": 1.7, "along b": 1.81, "at 6° from a": 2.1}, "birefringence_at_long_wavelengths": 0.341, "birefringence_at_589_nm": 0.392, "abbe_number": 21, "onset_of_direct_absorption_at_1_per_μm_eV": 4.41, "onset_above_band_gap_eV": 0.11, "onset_of_direct_absorption_at_10_per_μm_eV": 4.67, "direct_absorption_at_589_nm_per_μm": 0, "efficiency_of_an_ideal_solar_cell_0.5_μm_thick_by_direct_absorption_percent": 0.0}, "ground_state": {"method": "r²SCAN+rVV10", "program": "dft", "energy_above_hull_meV_per_atom": 157, "magnetic_order": "none"}, "notes_on_the_results": {"notes": ["Every transition is moved up by 0.87 eV, which makes the least direct gap 4.33 eV, as in HSE06. The band gap in HSE06 is 4.30 eV, and without phonons nothing is absorbed between the two.", "The transition across r²SCAN+rVV10's least direct gap, at Γ, is weak: its Kane energy 2|p|²/m is 0.14 eV, as a mean over polarisations. The first transition at that point whose mean Kane energy is 1 eV or more lies 0.48 eV higher.", "Some polarisation reaches 1 per μm at 4.34 eV, and at 4.49 eV all of them do, a spread of 0.15 eV. The first polarisation lies along b and the last at 29° from c, 90° apart.", "Up to 11 eV, the mean ε₂, smoothed by 0.1 eV, has peaks of 4.5 at 5.0 eV and 6.5 at 6.2 eV."]}, "run_times": {"this_property": ["HSE06 single point with band energies (58 atoms, 12 k-points, bands at 8 k-points): 85 s on 16 vCPUs (Intel Xeon).", "r²SCAN+rVV10 single point with independent-particle optics (58 atoms, 36 k-points, 18-point k-mesh for the optics, 217 bands, k·p interpolation between the k-points): 61 s on 16 vCPUs (Intel Xeon).", "r²SCAN+rVV10 single point with independent-particle optics (58 atoms, 36 k-points, 1 k-point for the optics, 80 empty bands): 39 s on 16 vCPUs (Intel Xeon).", "Together these used 49 vCPU-minutes."]}}